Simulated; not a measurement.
{"formula": "Cu3In2GaSe6", "space_group": "C2", "property": "point defect", "of": {"defect": "Ni on Cu's site", "site": ["Cu", "4c", 0.1661, 0.502, 0.3288]}, "method": {"name": "HSE06 supercell at one k-point, with the atoms held where r²SCAN left them after a search in PBEsol, and corrected for its size", "program": "VASP 6.6.1, with our DFT code for the band gap and the permittivities, and pydefect 0.10.1 for the correction", "known_error": "Twelve levels of V to Ni in five semiconductors, none an oxide or halide, lay 0.2 eV too near the valence band on average and up to 0.75."}, "notes": ["VASP then ran HSE06 on four of the defect's structures and on the perfect cell, with the atoms held. Those are the states that were stable in r²SCAN or might become so, with any other spin that lay lowest in PBEsol but that neither of the two could hold, and the hybrid hasn't tested any other charge. The valence-band top is the perfect cell's highest level, moved by r²SCAN's step from its k-point to the true top, and the gap of 1.0 eV is HSE06's by our DFT code.", "Where Ni has a partly filled d or f shell, its levels are less sure, since its structures and spins come from semilocal functionals, and a hybrid too can misplace such a shell.", "Only the nearest neighbours are listed, so longer bonds may be left out.", "The remaining notes are on the crystal's structure and ground state.", "r²SCAN puts Cu's and Ag's filled d levels too high, so such a compound's gap is typically 0.6 to 1.1 eV too narrow, and can close."], "structure": {"cell": {"a": 8.107, "b": 11.491, "c": 12.828, "beta": 108.41}, "sites": [["Cu", "2a", 0, 0, 0], ["Cu", "2b", 0, 0.2508, 0.5], ["Cu", "4c", 0.1661, 0.502, 0.3288], ["Cu", "4c", 0.1717, 0.7517, 0.8412], ["In", "2a", 0, 0.501, 0], ["In", "2b", 0, 0.7516, 0.5], ["In", "4c", 0.1656, 1.0014, 0.3295], ["Ga", "4c", 0.1659, 0.2509, 0.8318], ["Se", "4c", 0.0745, 0.6287, 0.6802], ["Se", "4c", 0.0765, 0.8686, 0.1552], ["Se", "4c", 0.089, 0.3692, 0.1752], ["Se", "4c", 0.0968, 0.1321, 0.6652], ["Se", "4c", 0.2306, 0.3798, 0.4897], ["Se", "4c", 0.2326, 0.1303, -0.0034]], "relaxed_in": "r²SCAN", "starting_structure": "a calculated one from the Materials Project"}, "values": {"host_band_gap_eV": 0.95, "stable_charges": [1, 0], "transition_levels": [{"charges": "+1/0", "above_valence_band_eV": 0.39, "below_conduction_band_eV": 0.56}]}, "ground_state": {"method": "r²SCAN", "program": "our DFT code", "energy_above_hull_meV_per_atom": 4, "magnetic_order": "none"}, "notes_on_the_results": {"notes": ["Charges from +3 to −1 were calculated, in a supercell of 72 atoms whose images lie 11.5 Å apart. There, at one mean-value k-point, away from Γ, VASP relaxed 24 defect structures with PBEsol, and then, with r²SCAN, the best at each charge that the defect held. A relaxation stops, often at its first step in the second functional, once it is predicted to gain under 4 meV more in the first or 8 meV in the second, and that gain is counted. One that runs out of steps may have up to 50 meV left. The size correction (after Kumagai and Oba) uses a static permittivity of 11.7 to 12.3 by axis, from our DFT code's perturbation theory with r²SCAN. That functional gives this crystal a direct gap of only 0.20 eV, so the permittivity is a rough one, from a coarse k-mesh that avoids the points of high symmetry. Of three sites it is on the one that is lowest at a charge of +1, by 0.02 and 0.04 eV in PBEsol. Its other charges were started only there, and on another site its levels may differ. Of the four sites that Cu has, only three were calculated.", "As the Fermi level rises through the gap, the defect's charge goes from +1 to 0. (+1/0) lies 0.39 eV above the valence-band top and 0.56 eV below the conduction-band bottom. No negative state was found to be stable in the gap.", "Counting from the valence-band top, the study from r²SCAN's energies, in the same gap, has (+1/0) at 0.66 eV.", "At a charge of +1, with two unpaired electrons and 82% of the atoms' spin on one Ni, it has 4 Se at 2.40 Å, where Cu had 4 Se at 2.41 Å. At a charge of 0, with one unpaired electron and 94% of the atoms' spin on one Ni, it has 4 Se at 2.38 Å, where Cu had 4 Se at 2.41 Å.", "In HSE06 some of the charge is in a band at a charge of +3, so that state is left out."]}, "run_times": {"this_property": ["Our DFT code, r²SCAN single point (24 atoms, 18 k-points): 31 s on 4 vCPUs (AMD EPYC).", "Our DFT code, HSE06 single point, 2 runs (24 atoms, 30 k-points): 5.0 to 5.2 min each on 32 vCPUs (AMD EPYC).", "Our DFT code, HSE06 single point with band energies (24 atoms, 30 k-points, bands at 5 k-points): 8.4 min on 32 vCPUs (AMD EPYC).", "Our DFT code, r²SCAN single point with band energies (24 atoms, 45 k-points, bands at 4 k-points): 22 s on 16 vCPUs (AMD EPYC).", "Our DFT code, r²SCAN DFPT permittivity and Born charges with their ground state (24 atoms, 18 k-points): 20 min on 16 vCPUs (AMD EPYC).", "Our DFT code, r²SCAN DFPT Γ-point phonons with their ground state (24 atoms, 18 k-points): 3.8 min on 16 vCPUs (AMD EPYC).", "pydefect, finite-size charge corrections, 30 runs: 2 to 4 s each on 4 vCPUs (AMD EPYC), summing to 94 s.", "Its runs, timed or not, include those on the perfect crystal, and the semilocal search for the defect's structures."]}}